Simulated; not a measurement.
{"formula": "WMo", "space_group": "Fd-3m", "property": "vacancy", "of": {"defect": "W vacancy", "charge": 0}, "method": {"name": "r²SCAN supercell, relaxed in a fixed cell", "program": "dft", "known_error": "In 25 pure metals the vacancy's energy was 0.3 eV from the measured one on average and up to 1.1 eV off; no alloy or metallic compound was checked, and of magnetic compounds only two oxides, whose O vacancies were 0.3 and 0.9 eV too high."}, "notes": ["It is in a supercell of 64 atoms that repeats every 10.9 Å.", "In the compound the chemical potential of W is at most its element's, and wherever it is lower, the vacancy costs less by as much.", "The values leave out spin–orbit coupling."], "structure": {"origin_choice": 2, "cell": {"a": 6.32}, "sites": [["W", "8a", 0.125, 0.125, 0.125], ["Mo", "8b", 0.375, 0.375, 0.375]], "relaxed_in": "r²SCAN", "starting_structure": "an ordered model of a disordered alloy, made by putting other elements into a structure from the Materials Project or the Crystallography Open Database and relaxing it with the learned potential PET-OMat"}, "values": {"formation_energy_with_its_atom_put_in_its_element_eV": 3.39, "the_same_with_no_atom_moved_eV": 3.5, "element_as": "bcc W (space group Im-3m)", "change_of_net_moment_muB": 0.0}, "ground_state": {"method": "r²SCAN", "program": "dft", "energy_above_hull_meV_per_atom": 7, "magnetic_order": "none"}, "notes_on_the_results": {"notes": ["Relaxing moves the nearest atoms: 4 W by 0.02 Å inwards on average; 10 Mo by 0.03 Å inwards on average.", "A learned potential (PET-OMat) gave DFT its first guess, and found no other low minimum by pushing the atoms around this vacancy.", "The remaining notes are on the crystal's structure and ground state.", "The crystal lies 7 meV per atom above another structure of this formula, one from OQMD in space group Pm-3m."]}, "run_times": {"this_property": ["The learned potential PET-OMat, relaxations of a supercell with a vacancy (63 atoms, 1 defect position): 27 s on 16 vCPUs (AMD EPYC).", "r²SCAN relaxation in a fixed cell, 2 runs (3×3×3 k-mesh): 30 s (64 atoms, 3 steps) and 33 s (63 atoms, 4 steps) on 16 vCPUs (AMD EPYC).", "r²SCAN single point, 4 runs (63 atoms): from 24 s (3×3×3 k-mesh) to 86 s (6×6×6 k-mesh) on 16 vCPUs (AMD EPYC), summing to 3.5 min.", "r²SCAN single point, 2 runs (4 atoms): 4 s (432 k-points) and 6 s (3,456 k-points) on 4 vCPUs (AMD EPYC).", "Together these used 81 vCPU-minutes.", "Its runs, timed or not, include those on the perfect crystal, but not any shared ones behind its element's energy."]}}